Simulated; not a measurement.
{"formula": "C20H18Cl4N8Pd2", "space_group": "P-1", "property": "Bader charges", "method": {"name": "r²SCAN+rVV10, with Bader's analysis of the density", "program": "our DFT code", "known_error": "In our tests on over 100 crystals, our DFT code's and VASP's mean charges of an element differed by 0.01 e in the median, and by about 0.3 e at most, in perchlorates, where our DFT code's match a calculation with all the electrons."}, "notes": ["Sites are numbered by element in the order of the structure's list, and are given only where an element's atoms differ by 0.05 e or more.", "A Bader charge is not an oxidation state: in a salt it's usually smaller, and in an alloy it also counts how the atoms share the space.", "Our own script averages the atoms' charges, and gives any maximum of the density on a bond between two like atoms of a non-metal or metalloid to those atoms.", "The remaining notes are on the crystal's structure and ground state.", "In a crystal of molecules, the gap in r²SCAN+rVV10 was typically 35 to 45% narrower than by G₀W₀ in our tests."], "values": {"mean_charges_e": {"Pd": 0.78, "C": 0.24, "N": -0.81, "H": 0.13, "Cl": -0.56}, "charges_of_unlike_sites_e": {"C1": 0.37, "C2": 0.74, "C3": 0.5, "C4": 0.37, "C5": 0.04, "C6": 0.49, "C7": 0.03, "C8": -0.04, "C9": -0.03, "C10": -0.03, "N1": -0.87, "N2": -0.75, "N3": -0.85, "N4": -0.75, "H1": 0.15, "H2": 0.14, "H3": 0.09, "H4": 0.16, "H5": 0.14, "H6": 0.15, "H7": 0.09, "H8": 0.11, "H9": 0.09}, "mean_basin_volumes_Å3": {"Pd": 19.0, "C": 10.5, "N": 10.5, "H": 5.8, "Cl": 31.6}}, "structure": {"cell": {"a": 7.392, "b": 8.209, "c": 10.216, "alpha": 97.99, "beta": 106.08, "gamma": 100.43}, "sites": [["Pd", "2i", 0.141, 0.0254, 0.2227], ["C", "2i", 0.1627, 0.6093, 0.7014], ["C", "2i", 0.1582, 0.4311, 0.2565], ["C", "2i", 0.2048, 0.8823, 0.7006], ["C", "2i", 0.2439, 0.4366, 0.0356], ["C", "2i", 0.2875, 0.744, 0.6828], ["C", "2i", 0.2905, 0.1776, 0.0057], ["C", "2i", 0.3065, 0.3261, 0.9536], ["C", "2i", 0.3339, 0.4625, 0.3848], ["C", "2i", 0.3431, 0.3704, 0.4902], ["C", "2i", 0.4908, 0.5924, 0.3958], ["N", "2i", 0.0155, 0.6681, 0.7301], ["N", "2i", 0.0392, 0.8353, 0.7284], ["N", "2i", 0.1936, 0.3548, 0.131], ["N", "2i", 0.2243, 0.1967, 0.1145], ["H", "2i", 0.1276, 0.5535, 0.2395], ["H", "2i", 0.1614, 0.4768, 0.6949], ["H", "2i", 0.223, 0.2693, 0.4852], ["H", "2i", 0.2348, 0.5668, 0.0374], ["H", "2i", 0.2542, 0.0114, 0.6937], ["H", "2i", 0.3231, 0.0593, 0.9719], ["H", "2i", 0.355, 0.348, 0.8663], ["H", "2i", 0.4201, 0.7441, 0.6585], ["H", "2i", 0.4812, 0.6685, 0.3164], ["Cl", "2i", 0.0582, 0.8367, 0.3542], ["Cl", "2i", 0.3298, 0.8615, 0.152]], "relaxed_in": "r²SCAN+rVV10", "starting_structure": "a measured one from the Crystallography Open Database"}, "ground_state": {"method": "r²SCAN+rVV10", "program": "our DFT code", "energy_above_hull_meV_per_atom": 300, "magnetic_order": "none"}, "notes_on_the_results": {"notes": ["The basins leave out 2% of the cell, where the density is under 0.001 electrons per bohr³.", "The remaining notes are on the crystal's structure and ground state.", "Its volume ends 8% smaller than in the measured structure from which it began. The calculation leaves out thermal and zero-point expansion."]}, "run_times": {"this_property": ["Our DFT code, r²SCAN+rVV10 single point with Bader charges (52 atoms, 75 k-points): 35 s on 16 vCPUs (AMD EPYC)."]}}